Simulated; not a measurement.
{"formula": "CuZn5", "space_group": "Cm", "property": "orbital make-up of the electronic states", "method": {"name": "r²SCAN, with Löwdin's projections of the states", "program": "our DFT code", "known_error": "In our tests on 61 crystals, our DFT code and VASP agreed within 0.05 eV on a centre and 1 point on a share nine times in ten, but another choice of orbitals often changes a share by 10 to 60% of itself, and typically moves a centre by 0.1 eV, or by 0.3 for an early metal's d and 0.7 for a metal's p."}, "notes": ["Our DFT code projects the states on free atoms' orbitals, made orthogonal by Löwdin's method, and our own script averages over energy, so counts and shares are approximate.", "A shell's centre is the mean energy of the middle 80% of its filled states, over all its element's atoms, and its marks are the means around their 10% and 90% points. Its count includes its share of the bonds, so a formally empty shell has one too.", "In our tests against measurement (in arXiv:1505.05245 and arXiv:2007.11150), r²SCAN put the d states of Zn and Cd 1.6 to 3.2 eV too high.", "Energies are from the Fermi level, and states are counted down to −12 eV, or −17 for Zn 3d. A shell may have gaps between its marks, so its centre is a mean and needn't be a level. Weight in a distant band can pull a mark far out, and the centre too.", "Densities of states are of both spins, and are converged to about 5%, except beside narrow peaks and in dips. Those at the Fermi level are averaged over about 0.1 eV, so beside a steep edge they take in its tail."], "caution": "Some of these results are doubtful; see the notes after them.", "structure": {"cell": {"a": 9.647, "b": 2.725, "c": 6.3, "beta": 103.18}, "sites": [["Cu", "2a", 0, 0, 0], ["Zn", "2a", 0.0574, 0, 0.6163], ["Zn", "2a", 0.3388, 0, 0.6778], ["Zn", "2a", 0.3926, 0, 0.2725], ["Zn", "2a", 0.6668, 0, 0.3311], ["Zn", "2a", 0.7201, 0, 0.9484]], "relaxed_in": "r²SCAN", "starting_structure": "a calculated one from the Alexandria database"}, "values": {"filled_shells": {"Cu 3d": {"electrons_per_atom": 9.8, "centre_eV": -3.48, "lower_mark_eV": -4.5, "upper_mark_eV": -2.6}, "Zn 3d": {"electrons_per_atom": 10.0, "centre_eV": -8.05, "lower_mark_eV": -8.7, "upper_mark_eV": -7.4}}, "states_at_the_fermi_level_per_eV_per_atom": 0.18, "mean_states_per_eV_per_atom_in_ranges_from_the_fermi_level": {"−1.5 to 0 eV": 0.24, "−0.3 to 0 eV": 0.2, "0 to 0.3 eV": 0.17, "0 to 1.5 eV": 0.2}, "shares_at_the_fermi_level_percent": {"Cu 3d": 5, "Zn 3d": 2, "the rest": 94}, "states_at_the_fermi_level_per_eV_per_atom_of_its_element": {"Cu 3d": 0.048, "Zn 3d": 0.004}}, "ground_state": {"method": "r²SCAN", "program": "our DFT code", "energy_above_hull_meV_per_atom": 5, "magnetic_order": "none"}, "notes_on_the_results": {"notes": ["Within 1.5 eV of the Fermi level the density of states, per eV and atom and averaged over about 0.1 eV, is highest (0.32) at −1.45 eV. Within 1.5 eV of the Fermi level it is lowest (0.15) at +0.45 eV.", "The rest of the states lies in shells that aren't named, such as most elements' outer s, or in no orbital, as between the atoms. At the Fermi level it is so large that the named shells are a poor description. Most metals' empty p shells aren't projected on, so their neighbours' counts and shares take in part of that weight.", "The remaining notes are on the crystal's structure and ground state.", "Another structure of this formula, one from OQMD in space group P-62m, lies 5 meV per atom below the crystal."]}, "run_times": {"this_property": ["Our DFT code, r²SCAN single point with density of states (6 atoms, 1,014 k-points, 6,875-point k-mesh for the density of states): 46 s on 16 vCPUs (AMD EPYC)."]}}